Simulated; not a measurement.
{"formula": "Ag5Al3", "space_group": "Fmm2", "property": "plasma frequency and Fermi velocity", "method": {"name": "r²SCAN", "program": "The DFT code and BoltzTraP2 26.3.1", "known_error": "In our tests on 28 metals, its plasma frequencies missed the measured ones by 13% in the median and were mostly too high, most of all in the magnets Fe and FeSn, at 1.7 and 2.6 times the measured."}, "notes": ["BoltzTraP2 interpolated the bands from 1763 irreducible k-points. The sums over the Fermi surface are at 300 K, without spin–orbit coupling. The plasma frequency is Drude's, unscreened. All electrons are taken to have one mean free path λ, which isn't calculated. Correlations that make electrons heavier are left out."], "values": {"plasma_frequency_eV": 6.98, "rms_fermi_velocity_1e5_m_per_s": 10.1, "resistivity_times_mean_free_path_1e-16_ohm_m2": 10.7, "lowest_plasma_frequency_eV": 6.57, "highest_plasma_frequency_eV": 7.3, "resistivity_times_mean_free_path_along_best_axis_1e-16_ohm_m2": 10.1, "resistivity_times_mean_free_path_along_worst_axis_1e-16_ohm_m2": 11.7}, "structure": {"cell": {"a": 5.904, "b": 7.975, "c": 11.243}, "sites": [["Ag", "4a", 0, 0, 0], ["Ag", "4a", 0, 0, 0.2471], ["Ag", "4a", 0, 0, 0.5145], ["Ag", "8b", 0.25, 0.25, 0.3719], ["Al", "4a", 0, 0, 0.7578], ["Al", "8b", 0.25, 0.25, 0.1239]], "relaxed_in": "r²SCAN", "starting_structure": "a calculated one from the Alexandria database"}, "ground_state": {"method": "r²SCAN", "program": "dft", "energy_above_hull_meV_per_atom": 34, "magnetic_order": "none"}, "notes_on_the_results": {"notes": ["The plasma frequency is 7.30 eV along a, 7.05 along b and 6.57 along c, with a root mean square of 6.98. On their own k-mesh, these sums have 0.31 states per eV and atom at the Fermi level.", "The resistivity times λ is 10.1 × 10⁻¹⁶ Ω m² along a, 10.3 along b and 11.7 along c, with a harmonic mean of 10.7.", "The remaining notes are on the crystal's structure and ground state.", "Another structure of this formula, one from Alexandria in space group C2/m, lies 13 meV per atom below the crystal."]}, "run_times": {"this_property": ["r²SCAN single point with band energies (8 atoms, 384 k-points, bands at 106 k-points): 39 s on 4 vCPUs (Intel Xeon).", "r²SCAN single point with band energies, 7 runs (8 atoms, 384 k-points): from 13 s (bands at 254 k-points) to 36 s (bands at 698 k-points) on 16 vCPUs (Intel Xeon), summing to 3.1 min.", "BoltzTraP2, band interpolation and Boltzmann transport, 4 runs (8 atoms, 6 bands): from 11 s (254 irreducible k-points) to 28 s (1,763 irreducible k-points) on 4 vCPUs (AMD EPYC), summing to 65 s.", "Together these used 57 vCPU-minutes."]}}